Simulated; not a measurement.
{"formula": "Sc2Zn3Al3", "space_group": "Amm2", "property": "plasma frequency and Fermi velocity", "method": {"name": "r²SCAN", "program": "The DFT code and BoltzTraP2 26.3.1", "known_error": "In our tests on 28 metals, its plasma frequencies missed the measured ones by 13% in the median and were mostly too high, most of all in the magnets Fe and FeSn, at 1.7 and 2.6 times the measured."}, "notes": ["BoltzTraP2 interpolated the bands from 1793 irreducible k-points. The sums over the Fermi surface are at 300 K, without spin–orbit coupling. The plasma frequency is Drude's, unscreened. All electrons are taken to have one mean free path λ, which isn't calculated. Correlations that make electrons heavier are left out."], "caution": "The crystal's structure or ground state is in some doubt; see the notes after the results.", "values": {"plasma_frequency_eV": 4.5, "rms_fermi_velocity_1e5_m_per_s": 5.77, "resistivity_times_mean_free_path_1e-16_ohm_m2": 15.4, "lowest_plasma_frequency_eV": 4.16, "highest_plasma_frequency_eV": 4.91, "resistivity_times_mean_free_path_along_best_axis_1e-16_ohm_m2": 11.0, "resistivity_times_mean_free_path_along_worst_axis_1e-16_ohm_m2": 20.7}, "structure": {"cell": {"a": 4.55, "b": 5.805, "c": 10.047}, "sites": [["Sc", "2a", 0, 0, 0], ["Sc", "2b", 0.5, 0, 0.3391], ["Zn", "2a", 0, 0, 0.5105], ["Zn", "4e", 0.5, 0.244, 0.5903], ["Al", "2b", 0.5, 0, 0.8281], ["Al", "4d", 0, 0.2404, 0.7465]], "relaxed_in": "r²SCAN", "starting_structure": "a calculated one from the Open Quantum Materials Database"}, "ground_state": {"method": "r²SCAN", "program": "dft", "energy_above_hull_meV_per_atom": 52, "magnetic_order": "none"}, "notes_on_the_results": {"notes": ["The plasma frequency is 4.91 eV along a, 4.40 along b and 4.16 along c, with a root mean square of 4.50. On their own k-mesh, these sums have 0.39 states per eV and atom at the Fermi level.", "The resistivity times λ is 11.0 × 10⁻¹⁶ Ω m² along a, 17.8 along b and 20.7 along c, with a harmonic mean of 15.4.", "The remaining notes are on the crystal's structure and ground state.", "Another structure of this formula, one from Alexandria in space group Pmmm, lies 25 meV per atom below the crystal."]}, "run_times": {"this_property": ["r²SCAN single point with band energies (8 atoms, 336 k-points, bands at 105 k-points): 31 s on 4 vCPUs (Intel Xeon).", "r²SCAN single point with band energies, 6 runs (8 atoms, 336 k-points): from 16 s (bands at 320 k-points) to 62 s (bands at 1,793 k-points) on 16 vCPUs (Intel Xeon), summing to 2.7 min.", "BoltzTraP2, band interpolation and Boltzmann transport, 4 runs (8 atoms): from 8 s (4 bands, 105 irreducible k-points) to 29 s (5 bands, 1,793 irreducible k-points) on 4 vCPUs (AMD EPYC), summing to 60 s.", "Together these used 50 vCPU-minutes."]}}